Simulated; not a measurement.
{"formula": "Zr5Zn2", "space_group": "C2/c", "property": "plasma frequency and Fermi velocity", "method": {"name": "r²SCAN", "program": "The DFT code and BoltzTraP2 26.3.1", "known_error": "In our tests on 28 metals, its plasma frequencies missed the measured ones by 13% in the median and were mostly too high, most of all in the magnets Fe and FeSn, at 1.7 and 2.6 times the measured."}, "notes": ["BoltzTraP2 interpolated the bands from 4616 irreducible k-points. The sums over the Fermi surface are at 300 K, without spin–orbit coupling. The plasma frequency is Drude's, unscreened. All electrons are taken to have one mean free path λ, which isn't calculated. Correlations that make electrons heavier are left out."], "values": {"plasma_frequency_eV": 1.72, "rms_fermi_velocity_1e5_m_per_s": 1.96, "resistivity_times_mean_free_path_1e-16_ohm_m2": 35.8, "lowest_plasma_frequency_eV": 1.63, "highest_plasma_frequency_eV": 1.79, "resistivity_times_mean_free_path_along_best_axis_1e-16_ohm_m2": 34.0, "resistivity_times_mean_free_path_along_worst_axis_1e-16_ohm_m2": 39.8}, "structure": {"cell": {"a": 13.962, "b": 5.226, "c": 7.926, "beta": 96.66}, "sites": [["Zr", "4e", 0, 0.2248, 0.25], ["Zr", "8f", 0.1273, 0.2095, 0.9575], ["Zr", "8f", 0.2293, 0.3487, 0.315], ["Zn", "8f", 0.0766, 0.312, 0.5995]], "relaxed_in": "r²SCAN", "starting_structure": "a calculated one from the Alexandria database"}, "ground_state": {"method": "r²SCAN", "program": "dft", "energy_above_hull_meV_per_atom": 55, "magnetic_order": "none"}, "notes_on_the_results": {"notes": ["The plasma frequency is 1.79 eV along b, 1.74 at 20° from the normal to the ab plane and 1.63 at 20° from a, with a root mean square of 1.72. On their own k-mesh, these sums have 0.60 states per eV and atom at the Fermi level.", "The resistivity times λ is 34.0 × 10⁻¹⁶ Ω m² along b, 34.1 at 10° from the normal to the ab plane and 39.8 at 10° from a, with a harmonic mean of 35.8."]}, "run_times": {"this_property": ["r²SCAN single point with band energies, 13 runs (14 atoms, 160 k-points): from 14 s (bands at 82 k-points) to 61 s (bands at 1,154 k-points) on 16 vCPUs (AMD EPYC), summing to 9.0 min.", "BoltzTraP2, band interpolation and Boltzmann transport, 4 runs (14 atoms): from 3 s (8 bands, 82 irreducible k-points) to 11 s (9 bands, 1,662 irreducible k-points) on 4 vCPUs (AMD EPYC), summing to 21 s.", "BoltzTraP2, band interpolation and Boltzmann transport (14 atoms, 9 bands, 4,616 irreducible k-points): 49 s on 32 vCPUs (AMD EPYC).", "Together these used 2.9 vCPU-hours."]}}